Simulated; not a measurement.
{"step": "hfac* + O* → CF3C(O)CC(CF3)O* + OH*", "abbreviations": {"hfac": "hexafluoroacetylacetonate, C5HO2F6"}, "face": "Ru(0001)", "about": "Part of a network of reactions for the thermal atomic layer deposition of Ru on itself. The slab was cut from the crystal at rev-vdW-DF2's lattice (a = 2.711, c = 4.276 Å), and is 6.4 Å thick, with its lowest 50% of atoms held. In rev-vdW-DF2's tests of this slab with Cl, CO and an adatom, a finer k-mesh than the energies' moved an energy of adsorption by up to 0.01 eV (0.5%), a wider cell (where the site was the same) by 0.01 eV (0.6%), and more held layers by 0.07 eV (3.3%), where the percentages are of those energies' mean size.", "method": "Plane-wave PAW DFT in our DFT code. rev-vdW-DF2 made the structures and vibrations, from starts that learned potentials proposed, and r²SCAN+rVV10, optB88-vdW and RPBE are single points on those structures. optB88-vdW is close kin to rev-vdW-DF2, so their agreement shows little, and RPBE has no dispersion, so it binds large fragments too weakly. A star marks what is adsorbed. Each fragment is alone in its cell on a clean face, where a film that grows is crowded and rough. Energies are electronic, with no zero-point energy unless they say so. The slab is Ru100, with its lowest 50 atoms held, in a cell of 1.59 nm² by 25 Å, with a dipole correction. Its k-mesh is 2×2 shifted for structures and 3×3 shifted for energies, which are extrapolated from a Gaussian smearing of 0.2 eV. Each energy had a search for lower electronic states. rev-vdW-DF2's also tested for a magnet, and the other methods have spin only where it found one. Wavenumbers are with the slab held still, so by the reduced mass the stretch of a bond to one of its atoms is too low, by up to about half where that atom is much the lighter. Reactants and products are each at their lowest found, and apart, from runs that aren't among those timed here. Atoms count as bonded within 1.22 times the sum of their covalent radii plus 0.1 Å, and hollows of different stacking aren't told apart.", "search": "The learned potential PET-MAD began 18 scans and 40 guesses with the bonds half made, and refined the lowest, which it also tried at 24 other places. Another learned potential climbed from 32 copies of the lowest tops. DFT tried 4 of the lowest paths, and a lower one may exist. Moves between sites and conformers are taken to be faster than the step. One calculator jumped between all these structures, which is the likely cause of any warning on its trajectory's energy.", "known_errors": ["Against 15 barriers of small molecules on Ru, Rh, Ir and NiAl, derived from measurements (three are those of functionals that match molecular beams, one of them RPBE), the mean absolute error was 0.41 eV (46% of the mean size) in rev-vdW-DF2, 0.50 (55%) in r²SCAN+rVV10, 0.35 (39%) in optB88-vdW and 0.16 (18%) in RPBE. On average rev-vdW-DF2 put the 7 from the gas 0.56 eV (77%) too low, the 5 splittings on the surface 0.29 eV (31%) too low and the 3 recombinations 0.28 eV (22%) too high. In rev-vdW-DF2, 29 differences between them of over 0.2 eV (0.87 on average) were 58% off, and 86% had the right sign. So rev-vdW-DF2 missed our pass mark (0.2 eV and 25%, with differences under 50% off and 85% right in sign). RPBE met it. Trends between faces are barely tested. No measured case had a halogen, a precursor or a large ligand, or was on Mo or a silicide.", "A random 162 steps were searched again on PET-MAD alone, about three times as hard and from another seed. In rev-vdW-DF2 its top was over 0.1 eV lower (about 14% of a typical barrier) in 24, and that much higher in 11. Only 10 of the lower ones were converged saddles that lead to the products, and those were at most 0.5 eV lower.", "As a test of the program alone, VASP made r²SCAN+rVV10 single points on the same structures for 1099 steps of smaller fragments without spin. Its barriers differed from our DFT code's by a mean 0.004 eV (0.6% of their mean size), and by at most 0.03."], "outcome": "The top is a saddle that was converged on DFT's forces, with a negative curvature along its mode. DFT relaxations from its two sides gave the structures before and after it. Those could stop at 0.05 eV/Å, so either may be a shelf and no true minimum.", "top_above_the_reactants_eV": {"rev-vdW-DF2": 1.93, "r²SCAN+rVV10": 2.13, "optB88-vdW": 1.9, "RPBE": 1.57, "range": "0.56 eV, 30% of their mean size (0.23 eV without RPBE)"}, "reaction_energy_eV": {"rev-vdW-DF2": 0.75, "r²SCAN+rVV10": 0.89, "optB88-vdW": 0.81, "RPBE": 0.54, "range": "0.35 eV, 47% of their mean size (0.14 eV without RPBE)", "signs": "agree"}, "rates": {"about": "By transition-state theory, at kT/h over the highest in free energy of the top and the two sides, with no tunnelling, diffusion or count of equivalent paths. Where two fragments meet, a constant is per site, and is to be multiplied by both coverages. The adsorbate's atoms vibrate harmonically on a rigid slab, with imaginary modes and those under 50 cm⁻¹ raised to that, which understates the entropy of what is loosely bound.", "°C": [200, 300, 400], "forward": {"rev-vdW-DF2_zero_point_change_to_the_top_eV": -0.16, "rev-vdW-DF2_prefactor_over_the_top_at_300_°C_per_s": "4.5e+13", "log10_rate_constant_per_s": {"rev-vdW-DF2": [-5.4, -2.0, 0.4], "r²SCAN+rVV10": [-7.5, -3.7, -1.1], "optB88-vdW": [-5.1, -1.7, 0.6], "RPBE": [-1.5, 1.2, 3.1], "range": [6.0, 4.9, 4.2], "range_without_RPBE": [2.4, 2.0, 1.7]}}, "backward": {"rev-vdW-DF2_zero_point_change_to_the_top_eV": -0.1, "rev-vdW-DF2_prefactor_over_the_top_at_300_°C_per_s": "4.1e+12", "log10_rate_constant_per_s": {"rev-vdW-DF2": [1.1, 3.1, 4.5], "r²SCAN+rVV10": [0.4, 2.6, 4.1], "optB88-vdW": [2.0, 3.8, 5.1], "RPBE": [2.7, 4.4, 5.6], "range": [2.3, 1.8, 1.5], "range_without_RPBE": [1.6, 1.2, 1.0]}}}, "in_rev-vdW-DF2": {"apart": {"hfac*": "O to 2 Ru (×2); C to 1 Ru (×2); C to 2 Ru", "O*": "O to 3 Ru", "OH*": "O to 3 Ru", "CF3C(O)CC(CF3)O*": "O to 2 Ru (×2); C to 1 Ru (×2); C to 2 Ru"}, "along_the_path": {"before": {"eV_against_the_top_on_the_structures_mesh": -0.89, "parting_C3–H4_Å": 1.1, "forming_H4–O15_Å": 2.3, "bonded": "O to 1 Ru (×2); C to 1 Ru (×2); O to 3 Ru"}, "top": {"eV_against_the_top_on_the_structures_mesh": 0.0, "parting_C3–H4_Å": 1.47, "forming_H4–O15_Å": 1.16, "bonded": "O to 1 Ru (×2); C to 1 Ru (×2); O to 3 Ru"}, "after": {"eV_against_the_top_on_the_structures_mesh": -0.69, "parting_C3–H4_Å": 3.35, "forming_H4–O15_Å": 0.98, "bonded": "O to 1 Ru (×2); C to 1 Ru; O to 3 Ru"}}, "at_the_top": {"bonds_to_the_slab_Å": {"O1–Ru(s)": [2.1], "C3–Ru(s)": [2.13], "C5–Ru(s)": [2.38], "O6–Ru(s)": [2.06], "O15–Ru(s)": [2.09, 2.1, 2.24]}, "own_bonds_Å": {"O1–C2": 1.27, "C2–C3": 1.41, "C3–C5": 1.42, "C5–O6": 1.33, "C5–C7": 1.54, "C7–F8": 1.35, "C7–F9": 1.39, "C7–F10": 1.34, "C2–C11": 1.54, "C11–F12": 1.35, "C11–F13": 1.35, "C11–F14": 1.35, "H4–O15": 1.16}, "bader_charge_e": -1.69, "bader_charges_e": {"O1": -1.07, "C2": 0.82, "C3": -0.3, "C5": 0.63, "O6": -1.02, "C7": 1.71, "F8": -0.64, "F9": -0.63, "F10": -0.61, "C11": 1.77, "F12": -0.61, "F13": -0.62, "F14": -0.61, "O15": -0.97}, "work_function_eV": {"clean": 5.29, "with_it": 5.57}, "d_band_centre_of_the_bonded_atoms_when_clean_eV": -1.46, "largest_move_of_a_slab_atom_Å": 0.1, "wavenumbers_cm-1": "1064i 32 37 49 62 75 83 101 132 151 165 190 237 265 267 298 325 361 402 455 461 472 487 495 509 555 586 618 638 679 710 749 814 978 1045 1073 1086 1111 1129 1143 1189 1202 1262 1408 1468", "structure_Å": "O1 0.00 0.00 2.14; C2 -0.68 0.88 2.76; C3 -1.46 1.88 2.14; H4 -2.80 1.30 2.05; C5 -1.40 3.30 2.25; O6 -2.40 4.15 2.06; C7 -0.26 3.93 3.07; F8 0.80 3.11 3.25; F9 0.22 5.07 2.46; F10 -0.70 4.31 4.28; C11 -0.79 0.62 4.27; F12 0.43 0.49 4.83; F13 -1.45 1.61 4.90; F14 -1.47 -0.54 4.49; O15 -3.71 0.84 1.47; Ru(s) 0.24 -0.03 0.05; Ru(s) -1.09 2.35 0.10; Ru(s) -2.48 4.65 0.06; Ru(s) -5.19 -0.02 0.03; Ru(s) -2.51 -0.04 -0.02; Ru(s) -3.86 2.31 -0.01"}}, "notes": ["Whatever has over nine atoms other than H is in a wider cell than the rest. Each energy is taken against its own cell's clean slab."], "run_times": ["a search for a fragment's poses with the learned potential PET-MAD (114 atoms): 372 s on 16 vCPUs (AMD EPYC).", "a search for a step's saddles with the learned potential PET-MAD (115 atoms): 3,352 s on 16 vCPUs (Intel Xeon).", "rev-vdW-DF2 search for a saddle and its ends in our DFT code, with the learned potential PET-MAD choosing the steps, 2 runs (115 atoms): 2,735 to 4,086 s each on 16 vCPUs (AMD EPYC, Intel Xeon).", "rev-vdW-DF2 relaxation of a slab in our DFT code (100 atoms): 82 s on 16 vCPUs (AMD EPYC).", "rev-vdW-DF2 single point on a slab in our DFT code, with a search for lower electronic states, 3 runs (100 to 115 atoms): 47 to 1,575 s each on 16 vCPUs (AMD EPYC, Intel Xeon).", "r²SCAN+rVV10 single point on a slab in our DFT code, with a search for lower electronic states, 2 runs (100 to 115 atoms): 266 to 1,200 s each on 16 vCPUs (AMD EPYC, Intel Xeon).", "optB88-vdW single point on a slab in our DFT code, with a search for lower electronic states, 2 runs (100 to 115 atoms): 78 to 191 s each on 16 vCPUs (AMD EPYC, Intel Xeon).", "RPBE single point on a slab in our DFT code, with a search for lower electronic states, 2 runs (100 to 115 atoms): 54 to 215 s each on 16 vCPUs (AMD EPYC, Intel Xeon).", "searches for saddles and their ends with a learned potential, and not DFT (115 atoms): 20 s on one shared H100.", "rev-vdW-DF2 force constants of an adsorbate by finite differences in our DFT code, 3 runs (115 atoms): 1,102 to 1,783 s each on 16 vCPUs (AMD EPYC, Intel Xeon)."]}